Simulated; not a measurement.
{"formula": "RbInS2", "space_group": "C2/c", "property": "the band gap in LAK, TASK, mTASK or HLE17, semilocal stand-ins for a hybrid", "method": {"name": "a meta-GGA made for gaps, starting from the crystal as relaxed in r²SCAN+rVV10", "program": "VASP 6.6.1", "settings": {"functional": "HLE17"}, "run_in": "HLE17", "in_general": "Each meta-GGA is self-consistent on the ground state's structure and magnetic order, without spin–orbit coupling. Against measured gaps, our mean signed errors for s–p semiconductors and for insulators over 4.5 eV were: TASK +0.1 and −0.5 eV, mTASK +0.4 and +0.5, LAK −0.2 and −2.4, HLE17 −0.3 and −1.7, and r²SCAN −0.6 and −2.5. All were low for oxides with empty d shells, and TASK averaged −0.7 in oxides and fluorides. VASP gives the levels, and our own scripts find the band edges. Any check in GPAW calls Libxc through a wrapper of our own for LAK and HLE17, and makes some of its PAW files afresh.", "caveats": ["HLE17's authors scaled its exchange and correlation empirically, partly to match semiconductors' measured band gaps, and this crystal may have been among those used."]}, "values": {"band_gap_in_HLE17_in_eV": 2.87, "excess_of_the_least_direct_gap_over_the_band_gap_in_HLE17_in_eV": 0}, "structure": {"cell": {"a": 11.079, "b": 11.079, "c": 15.595, "beta": 100.26}, "sites": [["Rb", "8f", 0.035, 0.1876, 0.3874], ["Rb", "8f", 0.2156, 0.4384, 0.1133], ["In", "8f", 0.1017, 0.1882, 0.6594], ["In", "8f", 0.1469, 0.4367, 0.8408], ["S", "4e", 0, 0.428, 0.25], ["S", "4e", 0, 0.9471, 0.25], ["S", "8f", 0.0467, 0.3129, 0.9391], ["S", "8f", 0.2031, 0.0627, 0.5623], ["S", "8f", 0.2404, 0.1878, 0.2495]], "relaxed_in": "r²SCAN+rVV10", "starting_structure": "a measured one from the Crystallography Open Database"}, "notes_on_the_results": {"notes": ["Band gap in HLE17, by VASP, on the structure that r²SCAN+rVV10 gave: 2.87 eV, direct, at Γ.", "Band gap in r²SCAN+rVV10 itself, by our DFT code in the ground state: 2.69 eV, direct, at Γ."]}, "run_times": {"this_calculation": ["VASP, HLE17 ground state and band-edge search (32 atoms, 12 k-points): 83 min on 16 vCPUs (Intel Xeon)."]}}